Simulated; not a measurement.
{"formula": "Ba3V2O8", "space_group": "R-3m", "property": "the optical frequencies, with the atoms that move in each", "method": {"name": "lattice dynamics at Γ, starting from the crystal as relaxed in vdW-DF3-opt2", "program": "VASP 6.6.1", "run_in": "vdW-DF3-opt2", "as_run": ["VASP calculated the vibrations at Γ from displacements in vdW-DF3-opt2, for the relaxed crystal."], "in_general": "The harmonic frequencies at the zone centre of the primitive cell are calculated in the ground state's own method and magnetic order, for a metal or an insulator. They leave out the longitudinal shift, anharmonicity and the rest of the zone, so they can't show that a crystal is stable. Against 15 or more crystals' measurements, r²SCAN's and HSE06's highest frequency was typically 2 or 3% off, more if soft. Our DFT code gives the force constants, or VASP the forces on displaced atoms, from which our own scripts take them. The scripts impose the crystal's symmetry and the acoustic sum rule, and find the modes."}, "notes": ["VASP calculated the vibrations at Γ from displacements in vdW-DF3-opt2, for the relaxed crystal."], "structure": {"cell": {"a": 5.761, "c": 21.302}, "sites": [["Ba", "3a", 0, 0, 0], ["Ba", "6c", 0, 0, 0.2051], ["V", "6c", 0, 0, 0.4072], ["O", "6c", 0, 0, 0.3271], ["O", "18h", 0.1624, 0.8376, 0.5654]], "relaxed_in": "vdW-DF3-opt2", "starting_structure": "a measured one from the Crystallography Open Database"}, "values": {"lowest_optical_vibration_at_Γ_in_cm⁻¹": 37, "highest_vibration_at_Γ_without_the_longitudinal_shift_in_cm⁻¹": 851}, "notes_on_the_results": {"notes": ["Optical vibrations at Γ in cm⁻¹, each with the element that has the largest share of its kinetic energy: 37 (×2, 64% Ba), 94 (100% O), 103 (×2, 96% Ba), 105 (×2, 53% Ba), 108 (91% Ba), 117 (100% O), 130 (×2, 58% O), 136 (99% Ba), 165 (×2, 76% O), 166 (×2, 97% O), 166 (36% Ba), 183 (50% V), 320 (×2, 100% O), 336 (×2, 87% O), 348 (×2, 84% O), 366 (79% O), 368 (×2, 78% O), 408 (90% O), 783 (×2, 65% O), 787 (×2, 64% O), 809 (75% O), 831 (66% O), 840 (99% O), 851 (93% O). In a polar crystal these are the transverse frequencies.", "Each element's frequency in cm⁻¹, if one of its atoms moved in every primitive cell, all in step, with the other atoms held, as a root mean square over sites and directions: Ba 101, V 508 and O 463. The root mean square of all the frequencies at Γ, with the three acoustic ones as zero, is 417 cm⁻¹."]}, "run_times": {"this_calculation": ["VASP, vdW-DF3-opt2 forces in one displaced cell for Γ phonons, 12 runs (13 atoms, 4×4×4 k-mesh): 2.6 to 5.5 min each on 16 vCPUs (AMD EPYC), summing to 43 min."]}}